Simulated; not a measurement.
{"formula": "RhTaO4", "space_group": "I4_1md", "property": "lattice thermal conductivity", "of": {"temperature_K": 300}, "method": {"name": "the phonons' Boltzmann equation with three-phonon, four-phonon and isotope scattering, and wave-like tunnelling between branches, on forces from r²SCAN", "program": "The DFT code, phono3py 4.13 and FourPhonon 1.3, with our own scripts for the force constants", "known_error": "In our test of r²SCAN near 300 K on 44 crystals that are bonded in three dimensions, it lay typically 13% above single crystals' measured values and 50% above polycrystals', and one in ten was off by a factor of 2."}, "notes": ["The conductivity is a mean over directions, for the perfect lattice as it is at 0 K, whether or not that survives to this temperature.", "The force constants were fitted to the forces in 118 randomly displaced supercells, with Born charges found by perturbation theory with r²SCAN.", "The strongest bonds set the cubic forces' share, which says little of a loosely held atom.", "The carriers' medians are weighted by the heat that each mode carries, and that of the free path needn't be the product of the other two. These medians follow whichever modes still carry the heat, so more scattering can raise them.", "Branches are counted from the lowest at each wavevector.", "The phonons' mesh has 686 wavevectors, and a listed mode's share of the heat is that of all its equivalent wavevectors together. The modes nearest Γ also stand for the longer waves that the mesh misses, so their shares, and those of the lowest frequencies, depend on the mesh.", "Tunnelling between branches is in the conductivity, and is left out of the shares of the heat and of the medians.", "The crystal is taken as perfectly ordered, and any mixing of its elements on one kind of site, as in a solid solution, would usually lower the conductivity, and greatly if their masses differ widely.", "An element's sites are numbered in the order in which the structure lists them.", "Wavevectors q are in the reciprocal axes of the conventional cell.", "The values leave out spin–orbit coupling.", "The remaining notes are on the crystal's structure and ground state.", "In our tests on compounds of Rh, Ir, Pd, Pt or Au with oxygen or a halogen, the gap in r²SCAN was typically 30 to 50% narrower than HSE06's, which may itself be too wide."], "caution": "The crystal's structure or ground state is in some doubt; see the notes after the results.", "structure": {"cell": {"a": 6.681, "c": 6.031}, "sites": [["Rh", "4a", 0, 0, 0], ["Ta", "4a", 0, 0, 0.4871], ["O", "8b", 0, 0.1972, 0.7416], ["O", "8b", 0, 0.2016, 0.2599]], "relaxed_in": "r²SCAN", "starting_structure": "a calculated one from the Materials Project"}, "values": {"conductivity_W_per_m_K": 15, "conductivity_by_axis_W_per_m_K": {"a": 15, "b": 15, "c": 16}, "isotopically_pure_conductivity_W_per_m_K": 16, "conductivity_in_100_nm_grains_W_per_m_K": 8.2, "conductivity_by_axis_within_one_100_nm_grain_W_per_m_K": {"a": 8.0, "b": 8.0, "c": 8.6}, "frequency_below_which_heat_is_carried_in_100_nm_grains_cm-1": {"50%": 118, "90%": 263}, "percent_of_heat_by_the_lowest_three_branches_in_100_nm_grains": 51, "lattice_thermal_diffusivity_mm2_per_s": 5.7, "isochoric_heat_capacity_MJ_per_m3_K": 2.71, "heat_carriers": {"median_free_path_nm": 89, "median_speed_km_per_s": 2.9, "median_lifetime_ps": 24, "percent_of_heat_capacity_that_carries_half_the_heat": 0.7}, "frequency_below_which_heat_is_carried_cm-1": {"50%": 68, "90%": 204}, "percent_of_heat_by_frequency_cm-1": {"0 to 50": 27, "50 to 100": 39, "100 to 150": 14, "150 to 200": 9, "200 to 250": 4, "250 to 300": 3, "over 300": 3}, "percent_of_heat_by_branch": {"1": 28, "2": 21, "3": 23, "4": 4, "5": 5, "6": 3, "7 to 36": 17}, "modes_that_carry_the_most_heat": [{"branch": 2, "at": "q = (1/7, 0, 0)", "equivalent_wavevectors": 4, "frequency_cm-1": 24, "speed_km_per_s": 3.3, "lifetime_ps": 270, "percent_of_heat": 6.2}, {"branch": 1, "at": "q = (1/7, 0, 0)", "equivalent_wavevectors": 4, "frequency_cm-1": 15, "speed_km_per_s": 2.1, "lifetime_ps": 570, "percent_of_heat": 5.4}, {"branch": 3, "at": "q = (1/7, 0, 1/7)", "equivalent_wavevectors": 8, "frequency_cm-1": 72, "speed_km_per_s": 6.5, "lifetime_ps": 27, "percent_of_heat": 4.3}, {"branch": 3, "at": "q = (0, 0, 1/7)", "equivalent_wavevectors": 2, "frequency_cm-1": 53, "speed_km_per_s": 6.5, "lifetime_ps": 74, "percent_of_heat": 3.8}, {"branch": 3, "at": "q = (1/7, 1/7, 1/7)", "equivalent_wavevectors": 8, "frequency_cm-1": 81, "speed_km_per_s": 6.0, "lifetime_ps": 28, "percent_of_heat": 3.3}, {"branch": 3, "at": "q = (1/7, 0, 0)", "equivalent_wavevectors": 4, "frequency_cm-1": 54, "speed_km_per_s": 7.3, "lifetime_ps": 29, "percent_of_heat": 3.2}, {"branch": 1, "at": "q = (1/7, 0, 1/7)", "equivalent_wavevectors": 8, "frequency_cm-1": 30, "speed_km_per_s": 2.9, "lifetime_ps": 96, "percent_of_heat": 3.2}, {"branch": 3, "at": "q = (1/7, 1/7, 0)", "equivalent_wavevectors": 4, "frequency_cm-1": 60, "speed_km_per_s": 5.7, "lifetime_ps": 37, "percent_of_heat": 2.2}], "heat_capacity_weighted_anharmonic_linewidth_percent_of_frequency": 1.0, "cubic_forces_at_classical_thermal_displacements_percent_of_harmonic": 14, "four_phonon_percent_of_heat_carrying_phonons_scattering": 5, "tunnelling_percent_of_conductivity": 2}, "ground_state": {"method": "r²SCAN", "program": "dft", "energy_above_hull_meV_per_atom": 12, "magnetic_order": "none"}, "notes_on_the_results": {"notes": ["The conductivity would be 5% higher without four-phonon scattering, and unchanged in the relaxation-time approximation.", "Our own correction for the longest sound waves, which phono3py's mesh samples poorly, gives 16% of the conductivity.", "The grains' walls are taken to scatter every phonon. The conductivity in grains includes 0.39 W/(m K) of tunnelling, which was calculated again with the walls' scattering added to the modes' widths. The values by axis within one grain include tunnelling.", "By the fitted force constants, the lowest optical mode at Γ is 121 cm⁻¹, moving the atoms mostly perpendicular to c, with 44% of its kinetic energy on Ta, 36% on Rh and 20% on O (15% on O2); and the lowest mode of the waves that double the cell, at q = (1/2, 0, 1/2), is 70 cm⁻¹, moving the atoms mostly perpendicular to c, with 88% of its kinetic energy on Ta. A mode can be low because its atoms are heavy, so these shares needn't show which atom is held most loosely.", "A separate calculation of its harmonic spectrum, by frozen waves, found no imaginary mode at its own wavevectors.", "The remaining notes are on the crystal's structure and ground state.", "The crystal lies 12 meV per atom above another structure of this formula, one from our own calculations in space group P-42_1m."]}, "run_times": {"this_property": ["Drawing of randomly displaced supercells: 2 s on 4 vCPUs (AMD EPYC).", "r²SCAN single point, 86 runs: from 7 s (60 atoms, 2×2×2 k-mesh) to 27 s (60 atoms, 36 k-points) on 16 vCPUs, summing to 15 min.", "r²SCAN single point, 36 runs: from 17 s (36 atoms, 12 k-points) to 26 s (36 atoms, 18 k-points) on 4 vCPUs (AMD EPYC), summing to 12 min.", "r²SCAN DFPT permittivity and Born charges with their ground state (12 atoms, 192 k-points, further k-points of its own for the field's response): 25 s on 4 vCPUs (Intel Xeon 6975P-C).", "phono3py and FourPhonon, phonon Boltzmann transport with three-phonon scattering and randomly sampled four-phonon processes, after a fit of force constants to given forces (12 atoms, 686 three-phonon q-points): 2.6 min on 16 vCPUs (Intel Xeon).", "Together these used 5.6 vCPU-hours."]}}